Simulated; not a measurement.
{"material": "amorphous Nb₂O₅", "defect": "interstitial F", "method": "These results are calculated by density functional theory, in the hybrid HSE06 unless a key names another functional. The film is modelled by 6 periodic cells, with no surface, which were chosen from 8 for a low energy and a wide gap. First the learned potential PET-MAD-S 1.6 quenched them from the melt at about 60 K/ps, with springs to keep hot anions from pairing. r²SCAN then aged each by keeping whichever of over 100 local disturbances lowered it, and r²SCAN+rVV10 relaxed it to zero stress. Plain r²SCAN then relaxed its atoms once more. Each site is a random hollow of a cell. The film only relaxes about the defect, and isn't melted or annealed with it, so an impurity that was there during growth may be bonded otherwise. The search can move the defect by a bond or more, and to another place at each charge. Our plane-wave PAW DFT code relaxed each charge at fixed volume and spin, first in r²SCAN (500 eV) from distorted starts and from the neighbouring charges' structures, and then in HSE06 (450 eV) from the best of those, at Γ. Spin–orbit coupling and zero-point motion are left out. Charged cells have Kumagai and Oba's correction, and vertical levels that of Gake et al., both in our own code, with the film's dielectric constants from perturbation theory in r²SCAN, at Γ in one to three of its cells.", "known_error": "In our tests, mostly on vacancies, H and main-group guests in oxides and nitrides, a site's thermodynamic level in HSE06 moved by 0.05 eV in VASP at the same structures (root mean square), by 0.2 in a cell four times as large, and by 0.2 with 60% more starts, which moved a mean of six sites by 0.1. Most hardly moved, and a few by 1 eV or more. Those starts moved HSE06's vertical levels by 0.4 eV, and formation energies in both HSE06 and r²SCAN by 0.2, apart from two sites in Si₃N₄. Where we compared them, HSE06's gaps of such cells lay from about 1.5 eV under measured ones (SiO₂ and AlN) to about 1 over (Nb₂O₅), so whether a level near an edge is in a real film's gap isn't settled.", "check_against_measurements": "In HSE06, eleven vertical levels in amorphous oxides were 0.9 eV from measured absorption, photoemission and detrapping energies (root mean square), which misses our bar of 0.6, though an absorption also has the attraction that these leave out. The error in a change was 1.2 eV, against 2.1 for predicting none. HSE06's thermodynamic levels in two silicate glasses failed against redox potentials in melts: under 80% of pairs were in order, and changes were worse than predicting none. A melt compensates each charge and these cells don't, and the errors follow the defect's charge, by about 1 eV for each unit.", "warnings": ["Some of these results are doubtful; see the notes after them."], "definitions": "A level is the Fermi level at which two relaxed charges are equal in energy, whatever barrier lies between them. A vertical level keeps the atoms of its first charge, and has no attraction between electron and hole. Each method's edges are its own highest filled and lowest empty levels of the same cell with nothing added. They can be tail states, and they and the film's own traps can lie on the miscoordinated atoms that a fast quench leaves. U is the level at which a charge gains an electron less that at which it loses one. It is given only at sites where every carrier is on or beside the defect, so its mean needn't be the difference of the mean levels. A carrier counts as spread if under about half of it lies in a sphere of 15 atoms' volume. So small a cell can't hold a shallow, hydrogen-like state. A state with no unpaired electron is spin-restricted. Each method has its own state of each charge, which is the lowest that it found, except that one with a spread carrier has to be 0.7 eV lower to count, and one with a carrier trapped elsewhere 0.5 eV. Charges that weren't tried can be lower, as the film itself can trap further carriers. A bond is any contact within 0.45 Å of the covalent radii's sum that no third atom bridges at over 80°. Formation energies have the Fermi level at the method's own valence edge, and exchange atoms with F₂ molecules. They leave out what the glass itself gained, where undoing the defect shows a gain. An atom's spin or share is that in its Voronoi cell.", "charges_tried": ["0", "−1"], "site": "3 of 6", "place_angstrom": [3.05, 6.76, 4.54], "the_host_cells_atoms_by_number_of_bonds_in_r2scan": {"Nb": {"5": 15, "6": 15}, "O": {"1": 1, "2": 58, "3": 16}}, "structure_before_relaxing_made_from_the_r2scan_host": {"lattice_angstrom": [[11.75, 0.633, -0.668], [0.645, 11.845, -0.125], [-0.666, -0.126, 11.288]], "positions_angstrom": {"Nb1": [1.03, 0.92, 2.02], "Nb2": [6.25, 6.37, 5.54], "Nb3": [9.47, 6.59, 7.51], "Nb4": [0.09, 5.66, 10.86], "Nb5": [8.67, 11.7, 2.58], "Nb6": [3.38, 1.25, 7.48], "Nb7": [7.67, 9.99, 5.07], "Nb8": [6.0, 10.78, 8.37], "Nb9": [1.45, 8.86, 9.73], "Nb10": [4.15, 7.57, 7.63], "Nb11": [0.58, 3.43, 3.97], "Nb12": [4.41, 10.89, 3.3], "Nb13": [10.33, 3.9, 0.17], "Nb14": [7.87, 1.0, 9.8], "Nb15": [3.02, 8.23, 1.45], "Nb16": [5.35, 5.57, 0.38], "Nb17": [8.55, 8.78, 1.17], "Nb18": [7.04, 7.08, 9.2], "Nb19": [11.42, 10.81, 0.43], "Nb20": [7.35, 1.25, 6.17], "Nb21": [3.65, 2.7, 1.83], "Nb22": [4.13, 3.24, 5.2], "Nb23": [2.99, 4.23, 8.83], "Nb24": [11.64, 7.61, 2.38], "Nb25": [9.48, 4.25, 5.51], "Nb26": [8.15, 5.89, 2.36], "Nb27": [5.71, 0.15, 0.56], "Nb28": [2.42, 10.56, 6.39], "Nb29": [11.21, 9.23, 5.81], "Nb30": [0.96, 0.78, 9.57], "O31": [3.59, 1.39, 5.61], "O32": [8.13, 5.75, 6.13], "O33": [9.82, 11.8, 10.52], "O34": [11.18, 2.21, 0.68], "O35": [1.4, 8.02, 2.43], "O36": [2.39, 2.18, 9.06], "O37": [2.99, 0.69, 2.69], "O38": [10.12, 4.75, 7.2], "O39": [0.55, 10.19, 6.32], "O40": [8.37, 9.8, 3.23], "O41": [4.38, 6.92, 1.26], "O42": [5.96, 10.76, 4.26], "O43": [0.61, 1.54, 3.81], "O44": [8.98, 5.08, 0.81], "O45": [5.41, 10.92, 1.61], "O46": [3.13, 9.54, 0.25], "O47": [1.53, 0.48, 7.44], "O48": [7.92, 1.45, 7.94], "O49": [4.5, 1.59, 0.55], "O50": [10.93, 4.51, 10.37], "O51": [11.27, 4.06, 4.86], "O52": [7.1, 8.36, 5.47], "O53": [9.52, 9.92, 5.86], "O54": [7.16, 11.25, 6.5], "O55": [5.01, 0.95, 8.31], "O56": [6.58, 4.9, 1.52], "O57": [6.75, 6.25, 3.79], "O58": [10.7, 7.01, 9.0], "O59": [3.63, 3.28, 7.21], "O60": [3.09, 8.11, 9.21], "O61": [2.89, 8.8, 6.75], "O62": [5.62, 6.55, 10.44], "O63": [-0.64, 1.27, 9.3], "O64": [8.01, 10.63, 0.9], "O65": [1.81, 2.95, 2.11], "O66": [8.24, 7.96, 7.9], "O67": [11.47, 8.71, 4.04], "O68": [10.56, 7.38, 6.26], "O69": [1.22, 10.91, 1.94], "O70": [9.6, 7.29, 2.31], "O71": [5.97, 2.27, 5.8], "O72": [6.38, 1.14, 10.79], "O73": [8.73, 2.6, 5.62], "O74": [1.8, 1.0, 0.18], "O75": [5.57, 8.88, 8.31], "O76": [5.22, 10.97, 10.11], "O77": [4.25, 11.04, 7.22], "O78": [11.06, 4.28, 2.01], "O79": [1.36, 7.1, 11.11], "O80": [8.55, 2.7, 10.36], "O81": [10.53, 9.32, 1.21], "O82": [6.77, 1.03, 2.1], "O83": [4.68, 2.9, 3.36], "O84": [1.67, 10.66, 9.24], "O85": [4.66, 7.4, 5.75], "O86": [0.39, 8.4, 8.26], "O87": [2.94, 10.87, 4.67], "O88": [5.23, 4.76, 5.5], "O89": [3.89, 9.15, 2.89], "O90": [11.77, 6.78, 0.6], "O91": [7.25, 7.58, 1.66], "O92": [7.82, 8.21, 10.68], "O93": [10.33, 11.96, 1.94], "O94": [0.59, 5.56, 3.88], "O95": [3.26, 5.87, 7.88], "O96": [4.34, 4.32, 10.01], "O97": [5.9, 6.48, 7.7], "O98": [8.22, 5.74, 9.12], "O99": [8.58, 12.06, 4.48], "O100": [3.9, 4.32, 1.0], "O101": [2.45, 3.8, 4.68], "O102": [8.96, 4.92, 3.73], "O103": [1.45, 4.71, 9.76], "O104": [7.69, 11.03, 9.02], "O105": [-0.15, 9.23, 11.01], "F106": [3.05, 6.76, 4.54]}}, "gap_in_hse06_ev": 4.45, "gap_in_r2scan_ev": 3.34, "levels": [{"charges": "0/−1", "above_valence_edge_in_hse06_ev": 0.91, "below_conduction_edge_in_hse06_ev": 3.54, "above_valence_edge_in_r2scan_ev": 0.15, "notes_on_hse06": ["Here the spin changes on the atoms beside the F, and hardly on the F itself."]}], "vertical_levels": [{"from_charge": "0", "to_charge": "−1", "above_valence_edge_in_hse06_ev": 2.99, "below_conduction_edge_in_hse06_ev": 1.46}], "states_in_hse06": [{"charge": "0", "unpaired_electrons": 1, "carriers": "on or beside the defect", "lowest_of_the_charges_tried_at_fermi_levels": "below 0.91 eV", "formation_energy_in_hse06_ev": -0.73, "formation_energy_in_r2scan_ev": -0.97, "bonds_of_the_added_F": "Nb at 1.94 Å", "atoms_with_most_spin": [{"atom": "O90", "spin": 0.9, "from_the_added_atom_angstrom": 2.3, "bonds": "Nb at 2.11, Nb at 2.13 Å"}], "other_minima": [{"uncorrected_energy_over_this_in_hse06_ev": -0.24, "unpaired_electrons": 1, "carriers": "some trapped elsewhere in the film"}], "unpaired_electrons_tried_in_either_method": [1], "starts": {"HSE06": 2, "r²SCAN": 22}, "largest_force_ev_per_angstrom": 0.024, "relaxed_positions_of_atoms_that_moved_over_0.15_angstrom": {"Nb4": [0.26, 5.53, 10.86], "Nb12": [4.41, 10.72, 3.21], "Nb15": [2.96, 8.09, 1.4], "Nb18": [7.13, 6.94, 9.23], "Nb21": [3.73, 2.53, 1.86], "Nb24": [11.59, 7.73, 2.49], "O37": [2.99, 0.53, 2.65], "O41": [4.32, 6.79, 1.13], "O45": [5.44, 10.76, 1.59], "O49": [4.48, 1.39, 0.54], "O62": [5.72, 6.42, 10.49], "O65": [1.93, 2.84, 2.14], "O79": [1.29, 7.17, 10.97], "O89": [3.86, 8.99, 2.84], "O90": [11.47, 6.91, 0.53], "O100": [4.14, 4.07, 1.0], "F106": [1.79, 5.33, 1.27]}}, {"charge": "−1", "unpaired_electrons": 0, "lowest_of_the_charges_tried_at_fermi_levels": "above 0.91 eV", "formation_energy_in_hse06_ev": 0.18, "formation_energy_in_r2scan_ev": -0.83, "correction_included_in_hse06_ev": -0.01, "bonds_of_the_added_F": "Nb at 2.08, Nb at 2.29 Å", "unpaired_electrons_tried_in_either_method": [0], "starts": {"HSE06": 1, "r²SCAN": 16}, "largest_force_ev_per_angstrom": 0.029, "relaxed_positions_of_atoms_that_moved_over_0.15_angstrom": {"Nb3": [9.68, 6.56, 7.57], "Nb4": [0.15, 5.61, 11.11], "Nb12": [4.37, 10.64, 3.18], "Nb15": [2.93, 7.96, 1.33], "Nb16": [5.48, 5.46, 0.39], "Nb18": [7.21, 6.92, 9.2], "Nb21": [3.75, 2.55, 1.9], "O37": [2.97, 0.51, 2.64], "O38": [10.26, 4.74, 7.13], "O41": [4.49, 6.88, 1.0], "O42": [5.87, 10.54, 4.22], "O45": [5.42, 10.76, 1.57], "O46": [3.1, 9.39, 0.3], "O49": [4.46, 1.4, 0.55], "O58": [10.89, 6.83, 8.99], "O60": [3.08, 8.23, 9.12], "O62": [5.86, 6.32, 10.46], "O65": [1.96, 2.9, 2.13], "O66": [8.4, 7.87, 7.98], "O79": [1.23, 7.25, 10.89], "O83": [4.68, 2.74, 3.48], "O89": [3.83, 8.92, 2.8], "O90": [11.49, 6.94, 0.51], "O98": [8.37, 5.6, 9.1], "O100": [4.23, 4.08, 1.08], "O103": [1.58, 4.71, 9.9], "F106": [2.21, 5.79, 1.35]}}], "notes_on_the_results": {"warnings": ["A later check found that this learned potential's quench tends to leave Nb₂O₅ too open. We haven't tested how that affects the defects."]}}